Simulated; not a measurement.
{"material": "amorphous SiO₂/largely crystalline HfO₂ with an oxide layer of 50% La and 50% Zr, at 3.6×10¹⁴ cations/cm²", "family": "thinner and thicker dipole layers between amorphous silica and largely crystalline hafnia", "design": {"dopant": "La", "codopant": "Zr", "share": 50, "cations": 4}, "added_cations_1e14_per_cm2": {"La": 1.81, "Zr": 1.81}, "method": "Learned potentials made this structure. NEP89 quenched the two films, and PET-MAD relaxed them, and then, with every mass set to 25 u, melted the middle of the stack at 5000 K, held it at 3200 K for 4.5 ps, cooled it to 1400 K in 9 ps and then to 100 K, and relaxed it. r²SCAN at 500 eV (PAW, Γ point, dipole correction) then relaxed it for up to 12 steps, towards 0.12 eV/Å. Atoms tagged 0 stayed where the potentials put them, and those tagged 2 moved as one body. The undoped stacks' and crystalline oxides' values were calculated beforehand in the DFT code, with the same PAW files. A threshold shift is the vacuum step of a blank, which is the same stack with a layer of HfO₂, less this stack's. The blank's layer has as many cations as this one. What HSE06 adds to the blank is taken from a blank with eight. No cell was tested for whether bonds still join the silica to the hafnia.", "check_against_measurements": "At this dose the method failed its check. With La, Al and Y, mean shifts from the blank were 0.165 V off, where predicting no shift gives 0.166, though the three came out in the measured order. From the stack with no layer, which wasn't the check's zero, they were 0.05 V off. The measured values were interpolated or scaled from other doses, and the other elements and quantities are unchecked at this one. Measured with La alone, in other stacks: −55 mV for each 10¹⁴/cm² (Suarez-Segovia et al., IEEE Electron Device Letters), and −0.35 V from a cap of unknown dose (Sato et al., VLSI Symposium 2008). No measured shift was compared for Zr.", "limits": "There is no silicon channel, gate metal or fixed charge, and the layer was put at the interface by hand. The potentials have no explicit long-range electrostatics. PET-MAD's energies favour large dipoles more than r²SCAN's do, so it probably exaggerates differences between layers. The slab's free faces can set its gap. The melt's height is fixed by an assumed volume for each oxide, which the added thickness mostly repeats.", "note": "This is one small glass. Its step scatters from glass to glass by 0.6 to 1.2 V, depending on the layer, so only the mean of many is a prediction. A state's shares are as the DFT code divides it among the atoms, and another division would give other shares.", "zero_of_the_shifts": "The blank only adds HfO₂ to HfO₂, which should shift nothing, yet its vacuum step lies 0.21 ± 0.05 V from that of the stack with no layer, for an unknown cause. So the zero of these shifts is unsure by about that much, and those from the blank were mostly more negative than the measured ones.", "threshold_shift_of_all_cells_V": {"mean": -0.257, "standard_error": 0.071, "cells": 127, "mean_from_the_stack_with_no_layer": -0.046}, "r2SCAN": {"vacuum_step_hafnia_less_silica_eV": -1.24, "slab_gap_eV": 4.532, "highest_filled_state_shares": {"Si": 0.0, "O": 0.95, "Hf": 0.04, "La": 0.0, "Zr": 0.0}, "lowest_empty_state_shares": {"Si": 0.0, "O": 0.34, "Hf": 0.32, "La": 0.02, "Zr": 0.32}, "threshold_shift_V": -0.116, "largest_force_left_eV_per_angstrom": 0.088, "dopants": {"La": {"effective_coordination_number": 6.69, "oxygen_bond_angstrom": 2.491, "share_of_its_oxygens_on_Si": 0.21, "share_of_its_oxygens_on_Hf": 0.86}, "Zr": {"effective_coordination_number": 4.83, "oxygen_bond_angstrom": 2.03, "share_of_its_oxygens_on_Si": 0.3, "share_of_its_oxygens_on_Hf": 0.7}}, "Si_O_Si_bridges": 39, "oxygens_on_one_Si": 18, "O_O_bonds": 0}, "structure_from_the_learned_potentials": {"cell_angstrom": [10.5, 10.5, 28.0], "elements": "Si Si O O O O Si Si O Si Si Si O O Si O O O O O Si Si Si O Si Si O O Si Si O Si O O O O O Si Si O O O O O O O O O O O Si O Si O O O Si O O O Si O O O O O O O O Si Si O O O O O O O O Hf Hf O Hf Hf O O Hf O O Hf Hf O O O Hf O O O O O O O Hf O O Hf Hf Hf Hf O O Hf Hf O O O Hf Hf O O O O O O Hf O O Hf Hf O O O O Hf O O Hf O O O Hf O Hf O O La O O O O O Zr Zr La O", "tags": "01010001011101111101010101100000111011110001101110110101101000011001101012222211222222211221121212121111111222211221222111212212121221111122111111111111111", "positions_angstrom": [[0.085, 1.847, 6.39], [1.094, 8.224, 9.417], [5.733, 1.923, 9.052], [1.211, 3.236, 12.518], [9.48, 2.924, 5.758], [9.494, 8.159, 6.329], [8.336, 3.964, 6.385], [2.043, 8.994, 12.106], [6.788, 7.422, 6.1], [4.721, 3.179, 11.518], [6.82, 1.819, 10.243], [4.265, 0.331, 12.747], [6.843, 3.628, 5.811], [5.683, 7.645, 16.84], [4.606, 8.063, 11.409], [5.322, 3.406, 15.116], [5.576, 7.028, 12.072], [7.757, 9.158, 12.815], [8.656, 5.58, 6.281], [4.69, 5.992, 14.868], [0.212, 9.227, 6.681], [10.41, 3.736, 11.66], [4.4, 2.756, 8.657], [10.444, 1.69, 14.371], [8.275, 7.118, 6.761], [8.768, 7.598, 9.859], [1.479, 9.253, 10.628], [4.267, 8.167, 5.318], [3.259, 9.254, 6.068], [3.869, 7.798, 8.437], [1.657, 8.867, 5.957], [5.261, 3.991, 6.072], [6.915, 0.493, 11.162], [8.148, 6.781, 11.083], [2.663, 10.311, 12.88], [4.216, 2.88, 5.446], [3.076, 7.751, 11.948], [8.209, 10.077, 11.55], [3.768, 5.671, 17.767], [3.929, 3.435, 10.081], [1.594, 2.156, 5.84], [10.28, 0.24, 6.193], [2.362, 7.375, 8.864], [4.712, 8.006, 9.792], [0.92, 8.512, 13.163], [8.092, 7.309, 8.382], [8.291, 1.744, 9.583], [4.184, 1.704, 11.931], [6.333, 3.049, 11.208], [3.715, 9.208, 7.639], [9.193, 1.662, 13.285], [8.637, 9.187, 10.266], [5.203, 6.975, 5.997], [9.155, 3.103, 12.532], [8.313, 3.641, 7.966], [9.431, 0.514, 12.13], [5.123, 7.507, 15.279], [0.012, 2.103, 7.991], [10.375, 7.252, 9.821], [4.516, 6.73, 7.437], [3.172, 1.799, 6.117], [5.078, 5.465, 5.372], [3.427, 1.845, 7.728], [10.472, 5.344, 11.77], [10.151, 3.439, 10.084], [3.462, 0.288, 5.561], [4.916, 3.97, 7.684], [7.835, 1.291, 14.073], [4.859, 9.597, 11.889], [9.313, 2.744, 8.859], [5.38, 4.673, 14.102], [0.502, 9.185, 8.299], [3.26, 7.22, 17.429], [4.203, 4.067, 20.869], [1.726, 2.312, 22.627], [4.535, 5.817, 22.681], [9.785, 2.31, 22.682], [1.726, 5.814, 22.628], [7.843, 5.799, 18.998], [1.3, 3.246, 14.553], [3.092, 9.314, 21.154], [6.975, 9.315, 22.625], [5.68, 7.563, 22.255], [0.429, 4.059, 22.256], [4.203, 0.565, 20.87], [1.675, 7.564, 20.668], [0.428, 7.56, 22.255], [2.772, 2.074, 15.005], [9.182, 9.557, 15.277], [0.431, 0.56, 22.257], [8.343, 9.313, 21.154], [0.343, 0.594, 16.983], [0.644, 8.17, 16.662], [9.455, 0.561, 20.869], [4.606, 1.715, 15.872], [6.925, 7.56, 20.668], [5.833, 0.0, 16.461], [1.726, 9.312, 22.627], [8.394, 7.65, 17.129], [6.977, 5.816, 22.628], [4.527, 4.24, 12.732], [2.866, 9.317, 18.956], [9.469, 2.257, 17.388], [0.418, 3.506, 16.533], [8.022, 2.279, 19.027], [1.455, 7.613, 18.507], [1.578, 3.967, 18.468], [3.092, 5.816, 21.154], [5.678, 0.563, 22.256], [4.534, 9.313, 22.681], [6.973, 2.312, 22.626], [4.216, 9.156, 17.33], [9.495, 9.36, 17.356], [9.786, 5.811, 22.679], [1.675, 4.063, 20.671], [2.996, 4.464, 17.019], [8.342, 2.31, 21.155], [8.342, 5.811, 21.154], [4.532, 2.316, 22.682], [8.099, 9.322, 18.987], [2.794, 2.309, 18.997], [5.664, 2.264, 17.792], [9.453, 4.059, 20.87], [8.226, 3.892, 17.011], [3.092, 2.315, 21.154], [6.925, 0.562, 20.67], [0.269, 2.351, 18.861], [5.677, 4.064, 22.257], [7.353, 10.01, 14.805], [6.922, 4.065, 20.671], [5.33, 5.424, 18.109], [1.675, 0.565, 20.669], [9.453, 7.562, 20.867], [6.937, 7.6, 18.501], [0.489, 5.809, 18.282], [0.354, 9.328, 18.896], [6.714, 0.58, 18.433], [6.858, 5.188, 13.727], [4.204, 7.565, 20.867], [9.785, 9.311, 22.681], [1.688, 0.611, 18.571], [2.871, 5.642, 19.15], [7.373, 6.951, 12.911], [5.605, 9.34, 18.774], [3.916, 8.588, 15.295], [9.611, 5.794, 16.381], [8.244, 0.606, 17.087], [1.001, 5.303, 14.619], [5.005, 0.563, 14.159], [6.439, 8.066, 14.501], [3.12, 0.362, 16.922], [0.351, 6.519, 13.24], [6.824, 4.002, 18.467], [1.321, 10.131, 15.069], [9.145, 6.725, 14.078]]}, "structure_after_r2SCAN": {"cell_angstrom": [10.5, 10.5, 28.0], "elements": "Si Si O O O O Si Si O Si Si Si O O Si O O O O O Si Si Si O Si Si O O Si Si O Si O O O O O Si Si O O O O O O O O O O O Si O Si O O O Si O O O Si O O O O O O O O Si Si O O O O O O O O Hf Hf O Hf Hf O O Hf O O Hf Hf O O O Hf O O O O O O O Hf O O Hf Hf Hf Hf O O Hf Hf O O O Hf Hf O O O O O O Hf O O Hf Hf O O O O Hf O O Hf O O O Hf O Hf O O La O O O O O Zr Zr La O", "tags": "01010001011101111101010101100000111011110001101110110101101000011001101012222211222222211221121212121111111222211221222111212212121221111122111111111111111", "positions_angstrom": [[0.085, 1.847, 6.39], [1.03, 8.137, 9.377], [5.733, 1.923, 9.052], [1.014, 3.053, 12.654], [9.48, 2.924, 5.758], [9.494, 8.159, 6.329], [8.336, 3.964, 6.385], [1.916, 8.727, 12.073], [6.788, 7.422, 6.1], [4.616, 2.899, 11.494], [6.804, 1.7, 10.226], [4.103, 0.073, 12.675], [6.843, 3.628, 5.811], [5.142, 7.141, 16.662], [4.509, 7.833, 11.363], [4.972, 3.053, 15.13], [5.398, 6.669, 11.93], [7.467, 8.888, 12.708], [8.656, 5.58, 6.281], [4.278, 5.613, 14.687], [0.212, 9.227, 6.681], [10.276, 3.59, 11.733], [4.4, 2.756, 8.657], [10.144, 1.458, 14.349], [8.275, 7.118, 6.761], [8.75, 7.424, 9.87], [1.333, 9.112, 10.644], [4.267, 8.167, 5.318], [3.259, 9.254, 6.068], [3.869, 7.798, 8.437], [1.657, 8.867, 5.957], [5.261, 3.991, 6.072], [6.828, 0.275, 10.986], [8.076, 6.583, 11.061], [2.524, 10.051, 12.833], [4.216, 2.88, 5.446], [2.969, 7.529, 11.839], [8.046, 9.838, 11.514], [3.148, 5.051, 17.467], [3.872, 3.326, 10.089], [1.594, 2.156, 5.84], [10.28, 0.24, 6.193], [2.362, 7.375, 8.864], [4.726, 7.965, 9.771], [0.789, 8.224, 13.116], [8.092, 7.309, 8.382], [8.286, 1.739, 9.598], [4.051, 1.404, 11.791], [6.246, 2.802, 11.303], [3.715, 9.208, 7.639], [8.93, 1.453, 13.24], [8.647, 8.994, 10.294], [5.203, 6.975, 5.997], [8.962, 2.894, 12.482], [8.313, 3.641, 7.966], [9.236, 0.267, 12.156], [4.703, 7.133, 15.071], [0.012, 2.103, 7.991], [10.353, 7.087, 9.73], [4.516, 6.73, 7.437], [3.172, 1.799, 6.117], [5.078, 5.465, 5.372], [3.427, 1.845, 7.728], [10.336, 5.198, 11.923], [10.127, 3.4, 10.124], [3.462, 0.288, 5.561], [4.916, 3.97, 7.684], [7.563, 1.044, 14.002], [4.796, 9.32, 11.947], [9.313, 2.744, 8.859], [5.12, 4.313, 14.097], [0.502, 9.185, 8.299], [2.668, 6.608, 17.168], [3.568, 3.435, 20.649], [1.092, 1.68, 22.406], [3.901, 5.184, 22.46], [9.151, 1.677, 22.461], [1.092, 5.182, 22.407], [7.226, 5.207, 18.754], [1.036, 2.989, 14.692], [2.458, 8.681, 20.933], [6.341, 8.683, 22.405], [5.046, 6.93, 22.035], [-0.206, 3.427, 22.036], [3.568, -0.068, 20.649], [1.04, 6.932, 20.448], [-0.207, 6.928, 22.035], [2.394, 1.594, 14.945], [8.791, 9.152, 15.043], [-0.203, -0.072, 22.036], [7.709, 8.68, 20.933], [-0.268, 0.037, 16.834], [0.059, 7.531, 16.443], [8.821, -0.071, 20.648], [4.181, 1.325, 15.804], [6.291, 6.928, 20.448], [5.176, -0.5, 16.403], [1.092, 8.68, 22.406], [7.796, 7.098, 16.887], [6.342, 5.183, 22.408], [4.325, 3.889, 12.722], [2.255, 8.681, 18.758], [8.859, 1.649, 17.205], [-0.166, 2.971, 16.467], [7.423, 1.63, 18.805], [0.859, 6.992, 18.262], [0.928, 3.359, 18.289], [2.457, 5.184, 20.934], [5.043, -0.069, 22.036], [3.9, 8.681, 22.46], [6.338, 1.68, 22.405], [3.623, 8.597, 17.155], [8.97, 8.742, 17.081], [9.151, 5.178, 22.458], [1.041, 3.431, 20.45], [2.347, 3.851, 16.689], [7.708, 1.678, 20.934], [7.708, 5.179, 20.933], [3.898, 1.684, 22.461], [7.51, 8.762, 18.749], [2.17, 1.709, 18.775], [5.046, 1.712, 17.709], [8.818, 3.427, 20.649], [7.609, 3.248, 16.811], [2.458, 1.683, 20.933], [6.29, -0.07, 20.449], [-0.371, 1.752, 18.708], [5.043, 3.432, 22.037], [6.969, 9.748, 14.682], [6.288, 3.432, 20.45], [4.706, 4.775, 17.79], [1.041, -0.067, 20.448], [8.819, 6.93, 20.646], [6.366, 7.046, 18.291], [-0.137, 5.21, 18.136], [-0.25, 8.696, 18.673], [6.119, -0.053, 18.256], [6.597, 4.912, 13.818], [3.569, 6.933, 20.647], [9.151, 8.678, 22.46], [1.079, -0.006, 18.379], [2.3, 4.972, 18.884], [7.144, 6.677, 12.85], [4.991, 8.728, 18.641], [3.448, 8.152, 15.086], [8.934, 5.181, 16.224], [7.595, -0.003, 16.785], [0.553, 4.968, 14.79], [4.839, 0.324, 14.088], [6.038, 7.769, 14.373], [2.47, -0.236, 16.764], [0.103, 6.308, 13.459], [6.206, 3.413, 18.256], [0.902, 9.918, 14.876], [8.807, 6.44, 14.077]]}, "run_times": ["melt and quench of 2 cells with the learned potential PET-MAD, 64 runs (155 atoms): 3,767 to 5,596 s each on 4 vCPUs (AMD EPYC, Intel Xeon).", "r²SCAN relaxation, 128 runs (155 atoms): 109 to 782 s each on 16 vCPUs (AMD EPYC, Intel Xeon).", "HSE06 single point, 3 runs (155 atoms): 532 to 714 s each on 16 vCPUs (AMD EPYC, Intel Xeon)."]}